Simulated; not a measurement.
{"formula": "BiScO3", "space_group": "R3c", "property": "point defect", "of": {"defect": "interstitial H"}, "method": {"name": "r²SCAN supercell at one k-point, searched from several starting structures in PBEsol, corrected for its size, and set against HSE06's band edges", "program": "VASP 6.6.1, with our DFT code for the band edges and the permittivity, and pydefect 0.10.1 for the correction", "known_error": "Hydrogen's levels were 0.07 eV from measured ones on average in eight semiconductors, though in wide gaps it came out deep where a shallow state is also seen; formation energies were 0.5 eV off for Schottky and Frenkel pairs, nearly all in halides, and a like calculation of neutral oxygen vacancies was 0.8 eV off."}, "notes": ["Charges from +1 to −1 were calculated, in a supercell of 60 atoms whose images lie 10.0 Å apart. There, at one mean-value k-point, away from Γ, VASP relaxed ten defect structures with PBEsol, and then, with r²SCAN, the best at each charge that the defect held. A relaxation stops, often at its first step in the second functional, once it is predicted to gain under 4 meV more in the first or 8 meV in the second, and that gain is counted. One that runs out of steps may have up to 50 meV left. The size correction (after Kumagai and Oba) uses a static permittivity of 26 to 40 by axis.", "Only its likeliest places were calculated, so a lower one may have been missed. Only the nearest neighbours are listed, so longer bonds may be left out. In such a compound of Bi, HSE06's gap may be too wide as well as too narrow, and the levels' depths err with it. The edges' error also passes into the formation energies of charged states, and of those with a shallow or localised carrier.", "The remaining notes are on the crystal's structure and ground state.", "With spin–orbit coupling a gap in r²SCAN is usually too narrow, so it needn't be nearer the real one than the gap without."], "caution": "Some of these results are doubtful; see the notes after them.", "values": {"host_band_gap_eV": 4.29, "stable_charges": [1, -1], "transition_levels": [{"charges": "+1/-1", "above_valence_band_eV": 3.12, "below_conduction_band_eV": 1.17}], "formation_energy_with_fermi_level_at_valence_band_top_eV": {"+1": -1.43, "-1": 4.81}, "formation_energy_with_fermi_level_in_mid_gap_eV": 0.72, "growth_for_these_energies": {"favours_the_defect": "most", "chemical_potentials_from_elements_at_0_K_eV": {"H": -0.71}, "in_equilibrium_with": ["H₂ gas at 1000 K and 1 bar"]}}, "structure": {"cell": {"a": 5.756, "c": 14.423}, "sites": [["Bi", "6a", 0, 0, 0], ["Sc", "6a", 0, 0, 0.2148], ["O", "18b", 0.1013, 0.359, 0.2772]], "relaxed_in": "r²SCAN", "starting_structure": "a calculated one from the Materials Project"}, "ground_state": {"method": "r²SCAN", "program": "our DFT code", "energy_above_hull_meV_per_atom": 27, "magnetic_order": "none"}, "notes_on_the_results": {"notes": ["Aligned by the mean electrostatic potential, HSE06's valence-band top lies 0.51 eV below r²SCAN's, and its conduction-band bottom 0.20 eV above r²SCAN's, whose gap is 3.58 eV with the supercell's settings. These values leave out spin–orbit coupling, which narrows the ground state's gap by 0.46 eV. Unless it is said below, a deep level stays put while those edges move, so its depth changes by that edge's shift.", "The level (+1/−1) takes more than one electron at once (negative U), and there the charge 0 lies 0.45 eV higher with its electron self-trapped (and its self-interaction taken out).", "At a charge of +1, it has 1 O at 0.99 Å. At a charge of −1, it has 1 Bi at 1.86 Å and 1 Sc at 1.96 Å.", "The following capture's numbers are only for information, and aren't settled, since one of its two states is never stable. At a charge of 0 the defect can capture a hole from the valence-band top, which frees 3.57 eV. The atoms then move, by 5.1 amu^½ Å in mass-weighted distance, and give 1.33 eV to phonons, so the emission peaks at 2.23 eV. Of that relaxation, 0.30 eV is the correction for the cell's size, mostly for the ions' polarisation beyond it. The motion and its forces are only those within the cell. By the forces that set off that motion, the phonons' mean energy is 40 meV, and so the Huang–Rhys factor is 33. That makes the band 0.55 eV wide at half its height in the cold, and 0.68 eV at 300 K. The two states' parabolas cross 0.94 eV up, which is the classical barrier to capture without light. Any error in HSE06's gap passes into these energies. This capture is at the level (+1/0), 3.57 eV above the valence-band top and 0.72 eV below the conduction-band bottom. That isn't among the levels above, since the state at a charge of 0 misses being stable by 0.45 eV where it comes nearest. In that state the electron traps itself. 60% of its orbital is on one Bi, with 8% on one O nearby. The Bi's 5 bonds to O, of 2.24 to 2.60 Å, change by between −0.15 and +0.52 Å. The Bi moves 0.33 Å relative to those neighbours.", "With the Fermi level at the valence-band top, the formation energy is 2.14 eV at a charge of 0. By these runs that charge is never stable.", "H₂ is taken as no richer than at 1000 K and 1 bar, and all else is at 0 K. Steam and hydrogen's other gaseous compounds are counted only as solids at 0 K, so in a crystal that hydrogen reduces easily the true formation energy is higher. With the Fermi level less than 1.43 eV above the valence-band top its energy is below zero, so it would form until it had pushed the Fermi level back.", "Another form of this crystal is 2 meV per atom lower, so this one may be unstable to a distortion that this supercell can't hold.", "The remaining notes are on the crystal's structure and ground state.", "Without spin–orbit coupling, a wide gap in r²SCAN of an oxide of Bi is typically within about 10% of the measured edge of absorption."]}, "run_times": {"this_property": ["Our DFT code, r²SCAN single point (10 atoms, 4×4×4 k-mesh): 10 s on 4 vCPUs (Intel Xeon).", "Our DFT code, HSE06 single point with band energies (10 atoms, 50 k-points, bands at 4 k-points): 23 s on 16 vCPUs (AMD EPYC).", "Our DFT code, r²SCAN single point with band energies (10 atoms, 5×5×5 k-mesh, bands at 4 k-points): 6 s on 4 vCPUs (AMD EPYC 9R45).", "Our DFT code, r²SCAN DFPT Γ-point phonons, permittivity and Born charges with their ground state (10 atoms, 4×4×4 k-mesh, further k-points of its own for the field's response): 18 s on 16 vCPUs (AMD EPYC).", "pydefect, finite-size charge corrections, 19 runs: 2 to 4 s each on 4 vCPUs, summing to 47 s.", "Its runs, timed or not, include those on the perfect crystal, and any on an element, but not those behind its hull of competing phases."]}}